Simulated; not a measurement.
{"formula": "Zr6FeNi", "space_group": "Amm2", "property": "orbital make-up of the electronic states", "method": {"name": "r²SCAN, with Löwdin's projections of the states", "program": "our DFT code", "known_error": "In our tests on 61 crystals, our DFT code and VASP agreed within 0.05 eV on a centre and 1 point on a share nine times in ten, but another choice of orbitals often changes a share by 10 to 60% of itself, and typically moves a centre by 0.1 eV, or by 0.3 for an early metal's d and 0.7 for a metal's p."}, "notes": ["Our DFT code projects the states on free atoms' orbitals, made orthogonal by Löwdin's method, and our own script averages over energy, so counts and shares are approximate.", "A shell's centre is the mean energy of the middle 80% of its filled states, over all its element's atoms, and its marks are the means around their 10% and 90% points. Its count includes its share of the bonds, so a formally empty shell has one too.", "Energies are from the Fermi level, and states are counted down to −12 eV, or −17 for Zr 4d. A shell may have gaps between its marks, so its centre is a mean and needn't be a level. Weight in a distant band can pull a mark far out, and the centre too.", "Densities of states are of both spins, and are converged to about 5%, except beside narrow peaks and in dips. Those at the Fermi level are averaged over about 0.1 eV, so beside a steep edge they take in its tail.", "The rest of the states lies in shells that aren't named, such as most elements' outer s, or in no orbital, as between the atoms. Most metals' empty p shells aren't projected on, so their neighbours' counts and shares take in part of that weight.", "The remaining notes are on the crystal's structure and ground state.", "r²SCAN puts the magnetic metals Cr, Fe and Co too low in energy beside many of their compounds, so one that has been made can seem unstable, most of all where that element is among its competing phases.", "r²SCAN can give a metal moments that are too large, or that the real one lacks, and can choose the wrong order."], "structure": {"cell": {"a": 9.015, "b": 3.268, "c": 10.903}, "sites": [["Zr", "2a", 0, 0, 0], ["Zr", "2b", 0.5, 0, 0.1533], ["Zr", "4c", 0.195, 0, 0.7111], ["Zr", "4c", 0.3043, 0, 0.4416], ["Fe", "2a", 0, 0, 0.3079], ["Ni", "2b", 0.5, 0, 0.8495]], "relaxed_in": "r²SCAN", "starting_structure": "a calculated one from the Open Quantum Materials Database"}, "values": {"filled_shells": {"Zr 4d": {"electrons_per_atom": 3.1, "centre_eV": -1.6, "lower_mark_eV": -3.3, "upper_mark_eV": -0.3}, "Fe 3d": {"electrons_per_atom": 6.8, "centre_eV": -2.01, "lower_mark_eV": -3.1, "upper_mark_eV": -0.7}, "Ni 3d": {"electrons_per_atom": 8.8, "centre_eV": -2.59, "lower_mark_eV": -3.2, "upper_mark_eV": -1.5}}, "states_at_the_fermi_level_per_eV_per_atom": 1.02, "mean_states_per_eV_per_atom_in_ranges_from_the_fermi_level": {"−1.5 to 0 eV": 1.17, "−0.3 to 0 eV": 0.92, "0 to 0.3 eV": 1.15, "0 to 1.5 eV": 1.05}, "shares_at_the_fermi_level_percent": {"Zr 4d": 73, "Fe 3d": 7, "Ni 3d": 5, "the rest": 15}, "states_at_the_fermi_level_per_eV_per_atom_of_its_element": {"Zr 4d": 1.0, "Fe 3d": 0.56, "Ni 3d": 0.37}}, "ground_state": {"method": "r²SCAN", "program": "our DFT code", "energy_above_hull_meV_per_atom": 46, "magnetic_order": "antiferromagnetic"}, "notes_on_the_results": {"notes": ["Within 1.5 eV of the Fermi level the density of states, per eV and atom and averaged over about 0.1 eV, is highest (1.73) at −0.80 eV. Within 1.5 eV of the Fermi level it is lowest (0.75) at +0.85 eV."]}, "run_times": {"this_property": ["Our DFT code, r²SCAN single point with density of states (16 atoms, 176 k-points, 960-point k-mesh for the density of states, spin-polarised): 3.2 min on 16 vCPUs (AMD EPYC)."]}}